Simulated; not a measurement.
{"formula": "Fr2TlBiI6", "space_group": "Fm-3m", "property": "spin–orbit splittings at the band edges", "method": {"name": "r²SCAN with spin–orbit coupling", "program": "dft", "known_error": "In our tests on 11 semiconductors with no atom heavier than tellurium, r²SCAN's split-off energies were typically 5% under the measured ones (in Carrier and Wei, arXiv:cond-mat/0403409), while its gaps are usually too narrow, and its spin splittings have had only one test against measurement (Sakano et al., arXiv:1205.3005)."}, "notes": ["The bands, and so the gap, were made self-consistent with spin–orbit coupling, with no atom moved.", "The crystal has an inversion, which with time reversal keeps every level twofold, so no band's spins are split.", "The remaining notes are on the crystal's structure and ground state.", "Nearly all the compounds of Fr from which the hull is built are copies of like elements' compounds, so a missing competing phase is likelier than usual.", "The ground state's two gaps alone don't show whether spin–orbit coupling has inverted the bands.", "Without spin–orbit coupling, the gap in r²SCAN+rVV10 of a compound of Pb, Bi or Po can be far wider than the real one, as it is in PbTe and Bi₂Te₃.", "With spin–orbit coupling a gap in r²SCAN+rVV10 is usually too narrow, unless the bands are inverted, so it needn't be nearer the real one than the gap without."], "caution": "Some of these results are doubtful; see the notes after them.", "structure": {"cell": {"a": 12.564}, "sites": [["Fr", "8c", 0.25, 0.25, 0.25], ["Tl", "4a", 0, 0, 0], ["Bi", "4b", 0.5, 0.5, 0.5], ["I", "24e", 0.2572, 0, 0]], "relaxed_in": "r²SCAN+rVV10", "starting_structure": "a guess, made by putting other elements into another crystal's structure, with its cell estimated from like compounds, by learned potentials and a fit to DFT's volumes"}, "values": {"r²SCAN_gap_without_the_coupling_eV": 1.35, "r²SCAN_gap_with_the_coupling_eV": 0.09, "valence_top_at": "Γ", "conduction_bottom_at": "Γ", "valence_spin_splitting_meV": 0, "valence_spin_splitting_coefficient_α_eV_Å": 0, "conduction_spin_splitting_meV": 0, "conduction_spin_splitting_coefficient_α_eV_Å": 0}, "ground_state": {"method": "r²SCAN+rVV10", "program": "dft", "energy_above_hull_meV_per_atom": 38, "magnetic_order": "none"}, "notes_on_the_results": {"notes": ["In so narrow a gap the coupling may have inverted the bands, which this calculation doesn't check.", "Without the coupling, the conduction edge at Γ is a threefold level. With it, the second pair of levels there lies 1.62 eV higher than the first, and the third 1.62 eV higher. The closest fit to one threefold level has a split-off energy of 1.62 eV. That doesn't count as a value, since the coupling may have carried the level past the other edge.", "Without the coupling, the valence edge isn't a threefold level that lies clear of the other bands, so it gets no split-off energy."]}, "run_times": {"this_property": ["r²SCAN single point, 2 runs (10 atoms): 9 s (3×3×3 k-mesh) and 19 s (5×5×5 k-mesh) on 4 vCPUs (Intel Xeon).", "r²SCAN single point with band energies, 2 runs (10 atoms, 3×3×3 k-mesh): 15 s (bands at 2 k-points) and 29 s (bands at 22 k-points) on 4 vCPUs (Intel Xeon).", "r²SCAN+SOC single point with band energies (10 atoms, 3×3×3 k-mesh, with a search for the band edges over many further k-points): 63 s on 16 vCPUs (AMD EPYC).", "Together these used 22 vCPU-minutes."]}}